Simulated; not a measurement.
{"formula": "CsSeCN", "space_group": "Pnma", "property": "lattice thermal conductivity", "of": {"temperature_K": 600}, "method": {"name": "the phonons' Boltzmann equation with three-phonon, four-phonon and isotope scattering, and wave-like tunnelling between branches, on forces from r²SCAN+rVV10", "program": "The DFT code, phono3py 4.13 and FourPhonon 1.3, with our own scripts for the force constants", "known_error": "In our tests near 300 K, some in PBEsol, crystals that were too anharmonic for this method or had imaginary modes came out at 0.3 to 4 times the measured value."}, "notes": ["The crystal is taken as perfectly ordered, and any mixing of its elements on one kind of site, as in a solid solution, would usually lower the conductivity, and greatly if their masses differ widely.", "Wavevectors q are in the reciprocal axes of the conventional cell.", "The remaining notes are on the crystal's structure and ground state.", "The gap in r²SCAN+rVV10 is typically 20 to 30% too narrow, by our tests."], "caution": "Some of these results are doubtful; see the notes after them.", "structure": {"cell": {"a": 8.086, "b": 6.3, "c": 8.483}, "sites": [["Cs", "4c", 0.1803, 0.25, 0.1147], ["C", "4c", 0.1828, 0.25, 0.5564], ["N", "4c", 0.2968, 0.25, 0.4703], ["Se", "4c", 0.0156, 0.25, 0.6939]], "relaxed_in": "r²SCAN+rVV10", "starting_structure": "a calculated one from the Open Quantum Materials Database"}, "values": {"conductivity_W_per_m_K": null}, "ground_state": {"method": "r²SCAN+rVV10", "program": "dft", "energy_above_hull_meV_per_atom": 125, "magnetic_order": "none"}, "notes_on_the_results": {"notes": ["The conductivity isn't settled, since the calculation gives its phonons a mean width of 59.8% of their frequencies, counting none as over 100%, which is too wide for the method, whose limit is 8%. That width may be the method's error, since the crystal has stiff bonds, with phonons up to 2104 cm⁻¹, and where such bonds swing, as in a molecular ion, this method can overstate four-phonon scattering. Without four-phonon scattering, whose calculated rates are unsure once they are so high, the mean width would be 4.7%. The fitted force constants give no imaginary phonon.", "The solution itself came to 1.13 W/(m K), as a mean over directions. That and the figures below may be far off, and count as no values. In our tests, crystals that were too anharmonic mostly came out at 0.4 to 0.9 times their measured conductivities, but CuI at 4 times. The force constants were fitted to the forces in 86 randomly displaced supercells, with Born charges found by perturbation theory with r²SCAN.", "By direction, the solution came to 1.92 W/(m K) along a, 0.16 along b and 1.31 along c.", "The heat capacity is 1.38 MJ/(m³ K). In displacements as large as classical thermal motion's, the cubic forces are 29% of the harmonic ones. The strongest bonds set that figure, which says little of a loosely held atom. Over all the modes, most of which carry little heat, the phonons' widths are on average 59.8% of their frequencies, and would be 4.7% without four-phonon scattering. Four-phonon collisions make 58% of the scattering of those that carry the heat.", "Half of the heat is carried by phonons below 21 cm⁻¹, and nine tenths below 48, in a spectrum that reaches 2104 and whose widest gap runs from 597 to 2078. Half is carried by free paths of over 3.4 nm, in modes that hold 0.57% of the heat capacity. Half is carried by phonons that are faster than 1.5 km/s, and half by those that live longer than 2.0 ps. These medians follow whichever modes still carry the heat, so more scattering can raise them. Those figures are of the mean over directions. In the worst one, half of the heat is carried by modes that hold 0.37% of the heat capacity, and the carriers' velocities have a median component that way of 1.1 km/s, and their lifetimes a median of 1.8 ps. In the best, those are 0.26%, 1.2 km/s and 2.0 ps.", "By frequency, 45% of the heat is carried below 20 cm⁻¹, and from there, in steps of 10 cm⁻¹, the shares are 27, 10, 10 and 4%, with 4% above 60. By branch, counted from the lowest at each wavevector, the first 6 carry 22, 27, 29, 3, 2 and 2%, and the other 42 together 14%.", "These are the 8 modes with the largest shares of the heat on this mesh of 441 wavevectors, each with its number of equivalent wavevectors, its frequency, speed and lifetime, and their joint share: branch 3 at q = (1/7, 0, 1/7), ×4, 23 cm⁻¹, 2.8 km/s, 3.3 ps, 4.1%; branch 3 at q = (1/7, 1/9, 1/7), ×8, 25 cm⁻¹, 2.5 km/s, 2.1 ps, 3.7%; branch 3 at q = (0, 1/9, 0), ×2, 16 cm⁻¹, 2.7 km/s, 5.2 ps, 3.7%; branch 3 at q = (0, 0, 1/7), ×2, 16 cm⁻¹, 2.8 km/s, 4.8 ps, 3.5%; branch 3 at q = (1/7, 0, 0), ×2, 15 cm⁻¹, 2.4 km/s, 5.1 ps, 3.0%; branch 2 at q = (1/7, 1/9, 1/7), ×8, 17 cm⁻¹, 1.9 km/s, 2.7 ps, 2.8%; branch 3 at q = (1/7, 1/9, 0), ×4, 20 cm⁻¹, 2.4 km/s, 2.8 ps, 2.6%; branch 3 at q = (0, 1/9, 1/7), ×4, 20 cm⁻¹, 2.3 km/s, 2.9 ps, 2.5%. The modes nearest Γ also stand for the longer waves that the mesh misses, so their shares, and those of the lowest frequencies, depend on the mesh. The four-phonon rates are sampled at random, so the lifetime and share of a mode that is scattered mostly that way can be far off.", "It would be 18% higher without four-phonon scattering, the same with one isotope of each element, and the same by relaxation times. Tunnelling between modes gives 93% of it, or 1.0 W/(m K), which is left out of the shares of the heat above. In grains of 100 nm, whose walls scatter every phonon, it is 1.13 W/(m K), or 100% as much. That includes 1.0 W/(m K) of tunnelling, which was calculated again with the walls' scattering added to the modes' widths. Of the heat in those grains, tunnelling aside, half is carried below 22 cm⁻¹ and nine tenths below 49, and the lowest three branches carry 77%. With tunnelling, the conductivity within such a grain is 1.91 W/(m K) along a, 0.16 along b and 1.31 along c. Tunnelling isn't calculated again for the mean values without four-phonon scattering and with one isotope of each element, but is held at 1.0 W/(m K).", "By the fitted force constants, the lowest optical mode at Γ is 38 cm⁻¹, moving the atoms mostly along b, with 53% of its kinetic energy on Cs and 43% on Se; and the lowest mode of the waves that double the cell, at q = (0, 0, 1/2), is 21 cm⁻¹, moving the atoms mostly along b, with 59% of its kinetic energy on Cs and 30% on Se. Under 40 cm⁻¹ the fit can be off by tens of cm⁻¹, and can hide a weak instability. A mode can be low because its atoms are heavy, so these shares needn't show which atom is held most loosely.", "At 600 K its phonons are strongly damped. Heat then also shifts their frequencies, which is left out, and can change the value by a third or more. The widths and the four-phonon share may be too high, and the conductivity too low, since the crystal has stiff bonds, with phonons up to 2104 cm⁻¹, and where such bonds swing, as in a molecular ion, this method can overstate four-phonon scattering.", "A separate calculation of its harmonic spectrum, by frozen waves, found no imaginary mode at its own wavevectors."]}, "run_times": {"this_property": ["Drawing of randomly displaced supercells: 2 s on 4 vCPUs (AMD EPYC).", "r²SCAN+rVV10 single point, 86 runs: from 7 s (64 atoms, 2 k-points) to 26 s (80 atoms, 6 k-points) on 16 vCPUs (AMD EPYC), summing to 19 min.", "r²SCAN+rVV10 single point, 4 runs (48 atoms, 2 k-points): 9 to 11 s each on 4 vCPUs (AMD EPYC), summing to 39 s.", "r²SCAN DFPT permittivity and Born charges with their ground state (16 atoms, 24 k-points, further k-points of its own for the field's response): 14 s on 16 vCPUs (AMD EPYC).", "phono3py and FourPhonon, phonon Boltzmann transport with three-phonon scattering and randomly sampled four-phonon processes, after a fit of force constants to given forces (16 atoms, 441 three-phonon q-points): 2.7 min on 16 vCPUs (Intel Xeon).", "Together these used 5.8 vCPU-hours."]}}